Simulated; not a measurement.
{"formula": "Ba2AuIn5", "space_group": "Cmcm", "property": "plasma frequency and Fermi velocity", "method": {"name": "r²SCAN", "program": "The DFT code and BoltzTraP2 26.3.1", "known_error": "In our tests on 28 metals, its plasma frequencies missed the measured ones by 13% in the median and were mostly too high, most of all in the magnets Fe and FeSn, at 1.7 and 2.6 times the measured."}, "notes": ["BoltzTraP2 interpolated the bands from 3923 irreducible k-points. The sums over the Fermi surface are at 300 K, without spin–orbit coupling. The plasma frequency is Drude's, unscreened. All electrons are taken to have one mean free path λ, which isn't calculated. Correlations that make electrons heavier are left out."], "structure": {"cell": {"a": 4.986, "b": 18.821, "c": 10.268}, "sites": [["Ba", "4a", 0, 0, 0], ["Ba", "4c", 0, 0.2001, 0.25], ["Au", "4c", 0, 0.5597, 0.25], ["In", "4c", 0, 0.4133, 0.25], ["In", "8f", 0, 0.1883, 0.6056], ["In", "8f", 0, 0.3546, 0.5274]], "relaxed_in": "r²SCAN", "starting_structure": "a calculated one from the Alexandria database"}, "values": {"plasma_frequency_eV": 2.79, "rms_fermi_velocity_1e5_m_per_s": 4.96, "resistivity_times_mean_free_path_1e-16_ohm_m2": 33.2, "lowest_plasma_frequency_eV": 2.51, "highest_plasma_frequency_eV": 3.04, "resistivity_times_mean_free_path_along_best_axis_1e-16_ohm_m2": 29.7, "resistivity_times_mean_free_path_along_worst_axis_1e-16_ohm_m2": 38.7}, "ground_state": {"method": "r²SCAN", "program": "dft", "energy_above_hull_meV_per_atom": 49, "magnetic_order": "none"}, "notes_on_the_results": {"notes": ["The plasma frequency is 3.04 eV along c, 2.80 along a and 2.51 along b, with a root mean square of 2.79. On their own k-mesh, these sums have 0.37 states per eV and atom at the Fermi level.", "The resistivity times λ is 29.7 × 10⁻¹⁶ Ω m² along c, 32.4 along a and 38.7 along b, with a harmonic mean of 33.2."]}, "run_times": {"this_property": ["r²SCAN single point with band energies, 14 runs (16 atoms, 120 k-points): from 16 s (bands at 37 k-points) to 2.2 min (bands at 1,307 k-points) on 16 vCPUs (AMD EPYC), summing to 15 min.", "BoltzTraP2, band interpolation and Boltzmann transport, 5 runs (16 atoms): from 3 s (10 bands, 37 irreducible k-points) to 12 s (10 bands, 1,400 irreducible k-points) on 4 vCPUs (AMD EPYC), summing to 27 s.", "BoltzTraP2, band interpolation and Boltzmann transport (16 atoms, 10 bands, 3,923 irreducible k-points): 51 s on 32 vCPUs (Intel Xeon).", "Together these used 4.4 vCPU-hours."]}}